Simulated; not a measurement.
{"formula": "CeO2", "space_group": "Fm-3m", "property": "a dopant's or impurity's charge states, levels and formation energy", "of": {"defect": "interstitial Ar"}, "series": ["Guests between the atoms in CeO2 (Fm-3m)", "Ar between the atoms in different crystals"], "results": {"r²SCAN": {"method": {"name": "r²SCAN supercell at one k-point, searched from several starting structures in PBEsol, with more supplied afterwards, corrected for its size, and set against HSE06's band edges", "program": "VASP 6.6.1 for the supercells and the alignment of the band edges, and our DFT code for the host's permittivities, gap in HSE06 and competing phases, with our own scripts for the search, the relaxations and the size correction", "known_error": "As it's run here, against 10 measured levels of interstitials (all in Si or Ge), this method was 0.08 eV off on average, or 7% of the gap (18% at worst), where guessing mid-gap is 27% off. Any that it didn't find in the gap (2) count as at its edge. That passed our mark. The tests of the method as it's run here weren't blind: the calculation, and our rules for which values count, were refined after results on those cases had been seen, though nothing was fitted to them. Formation energies were checked only for 8 interstitial 3d metals in Si, and were 0.43 eV (16%) from measured ones on average, and mostly too low.", "formation_energies": "They are VASP's, all raised by 0.01 eV, which is our DFT code's difference from it on single points at a charge of 0, each with its own elements. That is because VASP's PAW files here are lighter."}, "values": {"host_band_gap_in_HSE06_eV": 3.63, "stable_charges": [2, 0], "further_charges_may_be_stable": true, "transition_levels": [{"charges": "+2/0", "above_valence_band_eV": 0.9, "below_conduction_band_eV": 2.73}], "formation_energy_with_fermi_level_at_valence_band_top_eV": {"+2": 3.54, "0": 5.35}, "formation_energy_with_fermi_level_in_mid_gap_eV": 5.35, "growth_for_these_energies": {"favours_the_defect": "most", "chemical_potentials_from_elements_at_0_K_eV": {"Ar": 0.0}, "in_equilibrium_with": ["elemental Ar"]}}, "bader_charges": {"method": "Bader's partition of r²SCAN's density in our DFT code, on VASP's structures and spins, in units of e. They are usually much smaller than formal charges.", "by_the_cell's_charge": {"+2": {"guest": 0.0, "nearest_neighbours": [{"element": "Ce", "count": 4, "mean_charge": 2.37, "in_the_perfect_crystal": 2.41}, {"element": "O", "count": 7, "mean_charge": -1.03, "in_the_perfect_crystal": -1.2}]}, "0": {"guest": 0.0, "nearest_neighbours": [{"element": "Ce", "count": 6, "mean_charge": 2.39, "in_the_perfect_crystal": 2.41}, {"element": "O", "count": 8, "mean_charge": -1.19, "in_the_perfect_crystal": -1.2}]}, "−1": {"guest": -0.01, "nearest_neighbours": [{"element": "Ce", "count": 6, "mean_charge": 2.35, "in_the_perfect_crystal": 2.41}, {"element": "O", "count": 8, "mean_charge": -1.21, "in_the_perfect_crystal": -1.2}]}}}, "second_code": {"method": "Our DFT code repeated the stable states in r²SCAN as single points on VASP's structures and spins, with its own PAW files and its own energies of the elements. It then searched each for a lower electronic state, with the spin free and the atoms held. The structures, the band edges, any change in a larger supercell and any hydrogen-like estimate are taken from the first calculation, so those aren't checked.", "levels_above_valence_band": {"(+2/0)": {"VASP_eV": 0.9, "dft_eV": 0.94, "difference_as_percent_of_the_gap": 1.2}}, "formation_energy_from_the_elements_in_mid_gap": {"VASP_eV": 5.34, "dft_eV": 5.35, "difference_as_percent": 0.2}, "search_by_charge": {"+2": "It found no state more than 0.05 eV lower.", "0": "It found no state more than 0.05 eV lower.", "−1": "It found no state more than 0.05 eV lower."}}}, "HSE06": {"method": {"name": "HSE06 supercell at one k-point, with the atoms relaxed from where r²SCAN left them after a search in PBEsol, and also from where the other hybrid did, and from the structures that were supplied afterwards, and corrected for its size", "program": "Our DFT code, after the semilocal runs in VASP 6.6.1, with our own scripts for the search, the relaxations and the size correction", "known_error": "As it's run here, against 9 measured levels of interstitials (all in Si or Ge), this method was 0.13 eV off on average, or 12% of the gap (28% at worst), where guessing mid-gap is 26% off. Any that it didn't find in the gap (2) count as at its edge. That missed our pass mark, since it lacked over a fifth of the levels. It gave no value for 1 more. The tests of the method as it's run here weren't blind: the calculation, and our rules for which values count, were refined after results on those cases had been seen, though nothing was fitted to them."}, "values": {"host_band_gap_eV": 3.63, "stable_charges": null, "transition_levels": [{"charges": "+2/0", "above_valence_band_eV": 1.21, "below_conduction_band_eV": 2.42}, {"charges": "0/-1", "above_valence_band_eV": null, "below_conduction_band_eV": null}]}}, "DD-RSH-CAM": {"method": {"name": "DD-RSH-CAM supercell at one k-point, with the atoms relaxed from where r²SCAN left them after a search in PBEsol, and also from where the other hybrid did, and from the structures that were supplied afterwards, and corrected for its size", "program": "Our DFT code, after the semilocal runs in VASP 6.6.1, with our own scripts for the search, the relaxations and the size correction", "known_error": "As it's run here, against 9 measured levels of interstitials (all in Si or Ge), this method was 0.23 eV off on average, or 20% of the gap (54% at worst), and mostly too high, where guessing mid-gap is 26% off. Any that it didn't find in the gap (2) count as at its edge. That missed our pass mark, since it lacked over a fifth of the levels. It gave no value for 1 more. The tests of the method as it's run here weren't blind: the calculation, and our rules for which values count, were refined after results on those cases had been seen, though nothing was fitted to them."}, "values": {"host_band_gap_eV": 5.13, "stable_charges": null, "transition_levels": [{"charges": "+2/0", "above_valence_band_eV": 1.63, "below_conduction_band_eV": 3.5}, {"charges": "0/-1", "above_valence_band_eV": null, "below_conduction_band_eV": null}]}}}, "agreement": "This defect has no settled list of stable charges in HSE06 or DD-RSH-CAM, so the functionals aren't compared on those, or on whether it has donor or acceptor levels. The one level that can be compared is (+2/0): r²SCAN, HSE06 and DD-RSH-CAM put it 25%, 33% and 32% of the way up their gaps, and differ by 8% of the gap. Levels that aren't settled in HSE06 and DD-RSH-CAM are left out of this comparison, and may differ more. These results aren't independent: they share the structures that were supplied, the hybrids otherwise start from r²SCAN's structures and spins, or from each other's, and try no other charge, and r²SCAN takes HSE06's band edges.", "formation_energy_from_the_elements_in_mid_gap": {"about": "The guest comes from its element at 0 K, and any atom that it replaces returns to its own, so no compound limits their chemical potentials. The Fermi level is in the middle of HSE06's gap, and each method has its own lowest charge there. The elements have r²SCAN's structures and magnetic orders in each method, but for weak moments and moves worth under 0.05 eV, and any change that r²SCAN found in a larger supercell is added in each. Unless it's noted otherwise, the r²SCAN and rev-vdW-DF2 values are VASP's, shifted by our DFT code's difference from it on single points in r²SCAN. The HSE06 value comes from the same code and supercells as its levels, with no dispersion forces. The rev-vdW-DF2 value comes from single points in VASP on r²SCAN's structures and spins, at each charge within 0.5 eV of the lowest in r²SCAN. HSE06's and rev-vdW-DF2's formation energies haven't been checked against measurements.", "r²SCAN": {"program": "VASP, shifted towards our DFT code", "charge": 0, "energy_eV": 5.35}, "HSE06": {"program": "our DFT code", "charge": 0, "energy_eV": 5.47, "by_charge_with_fermi_level_at_valence_band_top_eV": {"+2": 3.06, "0": 5.47}}, "rev-vdW-DF2": {"program": "VASP, shifted towards our DFT code", "charge": 0, "energy_eV": 5.03}, "agreement": {"on_the_sign": "they agree", "spread_eV": 0.44, "spread_as_percent_of_the_mean_size": 8}}, "explaining_quantities": {"about": "These are for the first supercell, and the charges that came out stable, except those whose energy is only an estimate. Each functional relaxes from the last one's structure, and stops once it's predicted to gain under 8 meV more (16 in r²SCAN, after its first step), so distances may be a few hundredths of an Å off its own minimum, or still the last one's. One k-point can split bonds that should be equal, by as much as 6% for a soft centre in a narrow gap, and so a splitting of that size doesn't show a real distortion. A guest's move off its site may be false too. Orbitals are Kohn–Sham ones at the supercell's one k-point, which misses the band edges, and count from that functional's own valence-band top with no correction for the cell's charge, so they aren't transition levels. The nearest atoms needn't all be bonded.", "host_band_edges_on_r²SCAN's_structure_with_the_mean_potentials_aligned": {"r²SCAN": {"valence_band_top_eV": 0.0, "conduction_band_bottom_eV": 2.16}, "HSE06": {"valence_band_top_eV": -0.56, "conduction_band_bottom_eV": 3.07}}, "host_static_permittivity_in_r²SCAN_principal_values": [28.2, 28.2, 28.2], "r²SCAN": {"moments_and_shares": "within VASP's atomic spheres", "by_charge": {"+2": {"nearest_atoms_Å": {"O": [2.4, 2.63, 2.63, 2.63, 2.76, 2.78, 2.79], "Ce": [2.59, 2.69, 2.73, 2.74]}, "largest_move_of_a_host_atom_Å": 2.24, "the_cell's_moment_μB": 0, "highest_filled_orbital": {"eV": 0.21, "percent_on_the_guest": 0}, "lowest_empty_orbital": {"eV": 2.16, "percent_on_the_guest": 0}}, "0": {"no_atom_moved_in_this_functional": true, "nearest_atoms_Å": {"O": [2.5, 2.5, 2.5, 2.5, 2.5, 2.5, 2.5, 2.5], "Ce": [2.82, 2.82, 2.82, 2.83]}, "largest_move_of_a_host_atom_Å": 0.15, "the_cell's_moment_μB": 0, "highest_filled_orbital": {"eV": -0.11, "percent_on_the_guest": 5}, "lowest_empty_orbital": {"eV": 2.16, "percent_on_the_guest": 0}}, "-1": {"is_settled": false, "nearest_atoms_Å": {"O": [2.51, 2.51, 2.51, 2.51, 2.51, 2.51, 2.51, 2.51], "Ce": [2.82, 2.82, 2.82, 2.83]}, "largest_move_of_a_host_atom_Å": 0.16, "the_cell's_moment_μB": 1, "moment_on_the_guest_μB": 0.0, "highest_filled_orbital": {"eV": 2.1, "percent_on_the_guest": 0}, "lowest_empty_orbital": {"eV": 2.13, "percent_on_the_guest": 0}}}}, "HSE06": {"moments_and_shares": "Hirshfeld's and Voronoi's, in our DFT code", "by_charge": {"+2": {"is_settled": false, "nearest_atoms_Å": {"O": [2.41, 2.65, 2.65, 2.65, 2.78, 2.81, 2.82], "Ce": [2.6, 2.71, 2.76, 2.77]}, "largest_move_of_a_host_atom_Å": 2.23, "the_cell's_moment_μB": 0, "highest_filled_orbital": {"eV": 0.21, "percent_on_the_guest": 0}, "lowest_empty_orbital": {"eV": 3.69, "percent_on_the_guest": 0}}, "0": {"is_settled": false, "nearest_atoms_Å": {"O": [2.51, 2.51, 2.51, 2.51, 2.51, 2.51, 2.51, 2.51], "Ce": [2.84, 2.84, 2.85, 2.85]}, "largest_move_of_a_host_atom_Å": 0.16, "the_cell's_moment_μB": 0, "highest_filled_orbital": {"eV": -0.15, "percent_on_the_guest": 4}, "lowest_empty_orbital": {"eV": 3.64, "percent_on_the_guest": 0}}, "-1": {"is_settled": false, "nearest_atoms_Å": {"O": [2.52, 2.52, 2.52, 2.53, 2.53, 2.53, 2.53, 2.53], "Ce": [2.8, 2.85, 2.85, 2.85]}, "largest_move_of_a_host_atom_Å": 0.21, "the_cell's_moment_μB": 1, "moment_on_the_guest_μB": 0.0, "highest_filled_orbital": {"eV": 2.53, "percent_on_the_guest": 0}, "lowest_empty_orbital": {"eV": 3.64, "percent_on_the_guest": 0}}}}, "DD-RSH-CAM": {"moments_and_shares": "Hirshfeld's and Voronoi's, in our DFT code", "by_charge": {"+2": {"is_settled": false, "nearest_atoms_Å": {"O": [2.41, 2.65, 2.66, 2.66, 2.79, 2.82, 2.82], "Ce": [2.62, 2.71, 2.77, 2.77]}, "largest_move_of_a_host_atom_Å": 2.22, "the_cell's_moment_μB": 0, "highest_filled_orbital": {"eV": 0.17, "percent_on_the_guest": 0}, "lowest_empty_orbital": {"eV": 5.15, "percent_on_the_guest": 0}}, "0": {"is_settled": false, "nearest_atoms_Å": {"O": [2.51, 2.51, 2.51, 2.51, 2.51, 2.52, 2.51, 2.52], "Ce": [2.85, 2.85, 2.86, 2.86]}, "largest_move_of_a_host_atom_Å": 0.16, "the_cell's_moment_μB": 0, "highest_filled_orbital": {"eV": -0.13, "percent_on_the_guest": 5}, "lowest_empty_orbital": {"eV": 5.13, "percent_on_the_guest": 0}}, "-1": {"is_settled": false, "nearest_atoms_Å": {"O": [2.53, 2.53, 2.53, 2.53, 2.53, 2.53, 2.53, 2.53], "Ce": [2.8, 2.85, 2.85, 2.86]}, "largest_move_of_a_host_atom_Å": 0.21, "the_cell's_moment_μB": 1, "moment_on_the_guest_μB": 0.0, "highest_filled_orbital": {"eV": 1.57, "percent_on_the_guest": 0}, "lowest_empty_orbital": {"eV": 5.11, "percent_on_the_guest": 0}}}}}, "structure": {"host": {"relaxed_in": "r²SCAN", "relaxed_by": "our DFT code", "cell": {"a": 5.438}, "sites": [["Ce", "4a", 0, 0, 0], ["O", "8c", 0.25, 0.25, 0.25]], "starting_structure": "a measured one from the Crystallography Open Database"}, "defect_in_r²SCAN": {"supercell_vectors_Å": [[-2.719, 5.438, 8.156], [8.156, 5.438, 2.719], [-8.156, 5.438, -2.719]], "the_16_nearest_atoms_from_the_guest_by_charge_Å": {"+2": [["O", 0.96, -1.99, -0.92], ["Ce", -1.47, 1.49, 1.52], ["O", 0.09, -0.09, 2.62], ["O", -2.62, -0.17, -0.1], ["O", 0.08, 2.63, -0.06], ["Ce", 1.61, 1.43, -1.61], ["Ce", -1.44, -1.64, -1.64], ["Ce", 1.67, -1.63, 1.43], ["O", 0.08, -0.09, -2.76], ["O", 0.09, -2.78, -0.08], ["O", 2.79, -0.12, -0.04], ["O", -2.64, 2.62, 0.01], ["O", -2.67, -0.05, 2.64], ["O", 0.01, 2.65, 2.71], ["O", 2.79, 2.61, -0.15], ["O", 0.17, 2.63, -2.84]], "0": [["O", -1.44, -1.44, 1.44], ["O", -1.44, -1.44, -1.45], ["O", -1.45, 1.44, 1.45], ["O", -1.44, 1.44, -1.45], ["O", 1.45, 1.44, -1.44], ["O", 1.45, -1.43, 1.44], ["O", 1.44, 1.44, 1.44], ["O", 1.45, -1.44, -1.44], ["Ce", 0.0, -2.82, 0.0], ["Ce", 0.0, 2.82, 0.0], ["Ce", -2.82, 0.0, -0.01], ["Ce", 0.01, 0.0, -2.83], ["Ce", -0.01, 0.0, 2.83], ["Ce", 2.83, 0.0, 0.01], ["O", 1.34, -4.09, 1.35], ["O", -1.33, -4.1, -1.35]], "-1, not settled": [["O", -1.45, 1.44, 1.45], ["O", -1.44, -1.45, -1.45], ["O", 1.45, -1.44, 1.45], ["O", 1.45, 1.44, -1.45], ["O", -1.45, 1.44, -1.45], ["O", 1.45, -1.45, -1.45], ["O", -1.45, -1.45, 1.44], ["O", 1.45, 1.45, 1.45], ["Ce", 0.01, 2.82, 0.0], ["Ce", 0.0, -2.82, 0.0], ["Ce", -2.82, 0.0, -0.01], ["Ce", 0.0, -0.01, 2.83], ["Ce", 0.01, 0.0, -2.83], ["Ce", 2.83, 0.0, 0.0], ["O", -1.35, 4.1, 1.34], ["O", -1.34, 4.1, -1.36]]}}}, "notes": {"on all the methods": ["Where this defect is positive or negative, the Ar atom itself probably stays neutral, and the carriers lie mostly on the host's atoms, so those levels aren't Ar's own. It wasn't tested whether the same distortion would hold them without the Ar, and no barrier to it was calculated.", "Charges from +2 to −2 were calculated, in a supercell of 60 atoms whose images lie 10.2 Å apart. There, at one mean-value k-point, away from Γ, VASP relaxed 88 defect structures with PBEsol, and then, with r²SCAN, the best at each charge that the defect held. A relaxation stops, often at its first step in the second functional, once it is predicted to gain under 4 meV more in the first or 8 meV in the second (16 after its first step), and that gain is counted. One that runs out of steps may have up to 50 meV left. The size correction (after Kumagai and Oba) uses a static permittivity of 28. Of the structures in PBEsol, 72 began from random places, at charges of +2, +1, 0 and −1, and three of these came to no usable end. An earlier best structure at each such charge was also relaxed further in PBEsol, towards a tolerance of 0.2 meV. Where PBEsol left other forms near the best there, the lowest few were relaxed in r²SCAN too. Last, two in PBEsol began from the best structure of a nearby charge. That stage, with its finds carried to nearby charges, lowered the first supercell's own state by 1.01 eV at +2. After all that, two more structures were supplied, since other runs of ours suggested a lower state or a further stable charge. At +2 and +1 there were two that we had reached by relaxations, at this charge or others, from a starting structure with the guest in a host atom's place and that atom beside it. Each was relaxed in r²SCAN in the first supercell. That lowered r²SCAN's own state by 1.08 eV at +2. At +1 it came to no usable end in r²SCAN. Each form that we had reached so was also tried in PBEsol at any nearby charge where it seemed promising, and only the best were supplied.", "With r²SCAN, VASP also ran the states that are stable or nearly so in a larger supercell, of 117 atoms whose images lie 12.8 Å apart, but at a charge of −1, a carrier that was held in the first cell didn't stay localised there by our test, which can be too strict. So they all keep the first cell's energies, of which that state's is less sure than usual.", "Much of the conduction-band bottom lies on Ce, whose 4f levels r²SCAN misplaces, so the defect's levels are less sure than usual.", "But for what was supplied, only its likeliest places and some random ones were calculated, so a lower one may have been missed.", "A guest that takes a host atom's site, and leaves that atom between the others, can count as this defect too, but the search often misses such forms. The values aren't compared with those of the two as separate defects, which may cost less.", "At a charge of +2 it has in effect taken one O's site in the first supercell, so the atom without a site is the host's.", "Only the nearest neighbours are listed, so longer bonds may be left out.", "Every value leaves out spin–orbit coupling, which in r²SCAN narrows the host's gap by 0.07 eV (3%).", "The host was relaxed with its symmetry kept. On a coarser k-mesh that both codes took, VASP's gap with the supercell's PAW files differs from our DFT code's in HSE06 by −0.149 eV (−4.1%), and in DD-RSH-CAM by −0.248 eV (−4.8%). The conduction-band bottom is set by our DFT code's gap, so depths below it from VASP's cells would change by as much against VASP's own.", "DD-RSH-CAM's share of exact exchange comes from the electronic permittivity in r²SCAN, and wasn't made self-consistent. Fitted to the screening in the random-phase approximation on r²SCAN's bands, its inverse range is 1.46 Å⁻¹.", "The search can still miss a lower structure. In 91 settled defects of a random sample, twelve further random starting structures at each charge that they held lowered the least energy at some Fermi level by over 0.1 eV in 11, in r²SCAN's first supercell. The median of those falls was 0.4 eV (17% of the gap), and the largest 1.9 eV. Counting unstable charges too, 27 of 424 states fell by over 0.1 eV. This record's search had one more round than was tested there, and how often that still misses a structure wasn't measured.", "To scale any error here, 0.1 eV is 2.8% of this crystal's gap in HSE06. The tests and other runs of ours that the methods' notes cite mostly used earlier builds of the programs."], "on r²SCAN": ["Aligned by the mean electrostatic potential, HSE06's valence-band top lies 0.56 eV below r²SCAN's, and its conduction-band bottom 0.91 eV above r²SCAN's, whose gap is 2.16 eV with the supercell's settings. Unless it is said below, a deep level stays put while those edges move, so its depth changes by that edge's shift.", "The level (+2/0) takes more than one electron at once (negative U), and there the charge +1 lies 1.03 eV higher.", "At a charge of 0, it has 8 O at 2.50 Å and 6 Ce at 2.82 Å. At a charge of −1, with one unpaired electron and 61% of the atoms' spin on six Ce, it has 8 O at 2.51 Å and 6 Ce at 2.82 Å. At a charge of +2, it has 7 O at 2.40 to 2.79 Å and 4 Ce at 2.59 to 2.74 Å, and one O atom has moved 2.2 Å away from it, and two O have formed a bond of 1.44 Å.", "The following capture's numbers are only for information, and aren't settled, since the energy of one of its two charges isn't. At a charge of −1 the defect can capture a hole from the valence-band top, which frees 2.71 eV. The atoms then move, by 0.4 amu^½ Å in mass-weighted distance, and give 0.18 eV to phonons, so the emission peaks at 2.53 eV. Of that relaxation, 0.14 eV is the correction for the cell's size, mostly for the ions' polarisation beyond it. The motion and its forces are only those within the cell. They relax too little within the cell for the phonons' energy to be told from noise, but by a classical estimate the band is 0.23 eV wide at half its height at 300 K. As it came, that energy is 65 meV, for a Huang–Rhys factor of 2.9, which is only for information. The two states' parabolas cross 8.6 eV up, which is the classical barrier to capture without light. Any error in HSE06's gap passes into these energies.", "At a charge of −1, but for the move of the conduction-band bottom to HSE06's, electrons are bound hardly more deeply than in the perfect crystal, if at all, and may lie on the host. So that charge isn't counted. Whether a charge more negative than 0 is stable isn't known, since that turns on an energy that this method can't give.", "These numbers aren't settled, and are only for information. With the Fermi level at the valence-band top, the formation energy came out at 8.06 eV at a charge of −1. Counted from the valence-band top, the runs put the level (0/−1) at 2.71 eV.", "With the Fermi level at the valence-band top, the formation energy is 5.47 eV at a charge of +1. By these runs that charge is never stable.", "HSE06 often makes so wide a gap too narrow, by a few tenths of an eV or, in the widest, by over 2 eV, so levels may lie further from one edge or both than is given, and one just inside the true gap may be missed. The edges' error also passes into the formation energies of charged states, and of those with a shallow or localised carrier.", "At a charge of +2, some of the holes are in a bond between the host's own O atoms. In r²SCAN the lowest such bond that we found in the perfect crystal, calculated likewise, has its own level (+2/0) 0.62 eV above the valence-band top. To move two of the defect's holes into one far away would cost 0.52 eV at +2 (by that bond's energy in the first supercell).", "The chemical potentials rest on energies at 0 K in r²SCAN, by our DFT code, of the elements, the host and any competing phases, each relaxed within its symmetry and searched for lower magnetic states in small cells. Those phases were picked from lists of known and predicted crystals by earlier calculations and learned potentials' estimates, so one may have been missed. Unmeasured cells that seem to be only the host with a little of the guest weren't counted.", "Between the charges +2 and 0 this Ar's Bader charge changes by only 0.01 e, so the carriers that make that difference probably lie mostly on the host's atoms.", "Between the charges 0 and −1 this Ar's Bader charge changes by only 0.01 e, so the carriers that make that difference probably lie mostly on the host's atoms."], "on HSE06": ["Our DFT code then relaxed the perfect cell and seven of the defect's structures in HSE06, on the same lattice. The perfect cell's atoms hardly moved. The valence-band top is the perfect cell's highest level, moved by HSE06's step from its k-point to the true top, and the gap of 3.6 eV is HSE06's by our DFT code.", "The study in r²SCAN has these doubts. At a charge of −1, but for the move of the conduction-band bottom to HSE06's, electrons are bound hardly more deeply than in the perfect crystal, if at all, and may lie on the host. So that charge isn't counted. Whether a charge more negative than 0 is stable isn't known, since that turns on an energy that this method can't give. The hybrid started only from what was supplied, and from that study's structures and what those became in the other hybrid, so a level beside a charge of −1 isn't settled here either.", "At each structure's end our DFT code searched for a lower electronic state, with the net spin free. The atoms were held in that search, so it can miss a state that is lower only once they have moved. For the states that count it found none more than 0.03 eV lower.", "At a charge of +1 the defect was also relaxed from the structure and spin that it has in DD-RSH-CAM, which gave no clearly lower state that it holds tightly. Last, this hybrid relaxed the defect straight from each supplied structure. At +2 that gave the state that counts, whose gain on relaxing is from there. At +1 that gave no clearly lower state that is counted.", "As the Fermi level rises through the gap, the defect's charge seems to go from +2 to 0, then −1. (+2/0) lies 1.21 eV above the valence-band top and 2.42 eV below the conduction-band bottom. It takes more than one electron at once (negative U), and there the charge +1 lies 0.82 eV higher. (0/−1) isn't settled, and came out 2.90 eV above the valence-band top and 0.73 eV below the conduction-band bottom.", "Counting from the valence-band top, the study from r²SCAN's energies, in the same gap, has (+2/0) at 0.90 eV; (0/−1) at 2.71 eV. Not all of that study's levels are settled.", "At a charge of 0, it has 8 O at 2.51 Å and 6 Ce at 2.85 Å. At a charge of −1, with one unpaired electron and 94% of the atoms' spin on one Ce, it has 8 O at 2.53 Å and 6 Ce at 2.80 to 2.87 Å. At a charge of +2, it has 7 O at 2.41 to 2.82 Å and 4 Ce at 2.60 to 2.77 Å, and one O atom has moved 2.2 Å away from it, and two O have formed a bond of 1.42 Å.", "The defect's own relaxation in HSE06 gained 0.07 eV at +2, 0.41 eV at +1, 0.04 eV at 0 and 0.41 eV at −1.", "The following capture's numbers are only for information, and aren't settled, since its level isn't. At a charge of −1 the defect can capture a hole from the valence-band top, which frees 2.90 eV. The atoms then move, by 1.3 amu^½ Å in mass-weighted distance, and give 0.79 eV to phonons, so the emission peaks at 2.11 eV. Of that relaxation, 0.20 eV is the correction for the cell's size, mostly for the ions' polarisation beyond it. The motion and its forces are only those within the cell. By the forces that set off that motion, the phonons' mean energy is 62 meV, and so the Huang–Rhys factor is 13. That makes the band 0.52 eV wide at half its height in the cold, and 0.57 eV at 300 K. The two states' parabolas cross 1.4 eV up, which is the classical barrier to capture without light. Any error in HSE06's gap passes into these energies.", "HSE06 often makes so wide a gap too narrow, by a few tenths of an eV or, in the widest, by over 2 eV, so levels may lie further from one edge or both than is given, and one just inside the true gap may be missed.", "At a charge of +2, some of the holes are in a bond between the host's own O atoms. In HSE06 the lowest such bond that we found in the perfect crystal, calculated likewise, has its own level (+2/0) 0.94 eV above the valence-band top. To move two of the defect's holes into one far away would cost 0.47 eV at +2 (by that bond's energy in the first supercell)."], "on DD-RSH-CAM": ["Our DFT code then relaxed the perfect cell and seven of the defect's structures in DD-RSH-CAM, on the same lattice. The perfect cell's atoms hardly moved. The valence-band top is the perfect cell's highest level, moved by DD-RSH-CAM's step from its k-point to the true top, and the gap of 5.1 eV is DD-RSH-CAM's by our DFT code. DD-RSH-CAM's share of exact exchange falls from 100% at short range to 15% at long range, which is the inverse of the crystal's electronic permittivity, and is half way between at 0.3 Å. Where a band edge is made of f levels, DD-RSH-CAM's gap can be far too wide. In our tests of CeO₂ and ThO₂, whose f shells are empty, it is 5.0 and 7.3 eV, where HSE06 gives 3.6 and 6.1.", "The study in r²SCAN has these doubts. At a charge of −1, but for the move of the conduction-band bottom to HSE06's, electrons are bound hardly more deeply than in the perfect crystal, if at all, and may lie on the host. So that charge isn't counted. Whether a charge more negative than 0 is stable isn't known, since that turns on an energy that this method can't give. The hybrid started only from what was supplied, and from that study's structures and what those became in the other hybrid, so a level beside a charge of −1 isn't settled here either.", "At each structure's end our DFT code searched for a lower electronic state, with the net spin free. The atoms were held in that search, so it can miss a state that is lower only once they have moved. For the states that count it found none more than 0.03 eV lower.", "At a charge of +1 the defect was also relaxed from the structure and spin that it has in HSE06, which gave no clearly lower state that it holds tightly. Last, this hybrid relaxed the defect straight from each supplied structure. At +2 that gave the state that counts, whose gain on relaxing is from there. At +1 that gave no clearly lower state that is counted.", "As the Fermi level rises through the gap, the defect's charge seems to go from +2 to 0, then −1. (+2/0) lies 1.63 eV above the valence-band top and 3.50 eV below the conduction-band bottom. It takes more than one electron at once (negative U), and there the charge +1 lies 0.66 eV higher. (0/−1) isn't settled, and came out 3.31 eV above the valence-band top and 1.83 eV below the conduction-band bottom.", "Counting from the valence-band top, the study from r²SCAN's energies, in HSE06's gap of 3.6 eV, has (+2/0) at 0.90 eV; (0/−1) at 2.71 eV. That puts (+2/0) 2.73 eV and (0/−1) 0.92 eV below HSE06's conduction-band bottom. Not all of that study's levels are settled.", "At a charge of 0, it has 8 O at 2.51 Å and 6 Ce at 2.85 Å. At a charge of −1, with one unpaired electron and 98% of the atoms' spin on one Ce, it has 8 O at 2.53 Å and 6 Ce at 2.80 to 2.87 Å. At a charge of +2, it has 7 O at 2.41 to 2.82 Å and 4 Ce at 2.62 to 2.77 Å, and one O atom has moved 2.2 Å away from it, and two O have formed a bond of 1.41 Å.", "The defect's own relaxation in DD-RSH-CAM gained 0.11 eV at +2, 0.77 eV at +1, 0.07 eV at 0 and 0.72 eV at −1.", "The following capture's numbers are only for information, and aren't settled, since its level isn't. At a charge of −1 the defect can capture a hole from the valence-band top, which frees 3.31 eV. The atoms then move, by 1.5 amu^½ Å in mass-weighted distance, and give 0.98 eV to phonons, so the emission peaks at 2.33 eV. Of that relaxation, 0.22 eV is the correction for the cell's size, mostly for the ions' polarisation beyond it. The motion and its forces are only those within the cell. By the forces that set off that motion, the phonons' mean energy is 63 meV, and so the Huang–Rhys factor is 16. That makes the band 0.58 eV wide at half its height in the cold, and 0.64 eV at 300 K. The two states' parabolas cross 1.4 eV up, which is the classical barrier to capture without light. Any error in DD-RSH-CAM's gap passes into these energies.", "At a charge of +2, some of the holes are in a bond between the host's own O atoms. In DD-RSH-CAM the lowest such bond that we found in the perfect crystal, calculated likewise, has its own level (+2/0) 1.36 eV above the valence-band top. To move two of the defect's holes into one far away would cost 0.50 eV at +2 (by that bond's energy in the first supercell)."]}, "run_times": ["HSE06 single point, with a search for lower states, in our DFT code, 2 runs (60 to 61 atoms): 144 to 368 s each on 8 vCPUs (AMD EPYC).", "HSE06 relaxation, with a search for lower states, in our DFT code, 6 runs (60 to 61 atoms): 157 to 5,183 s each on 8 vCPUs (AMD EPYC, Intel Xeon).", "HSE06 band edges of the host in our DFT code (3 atoms): 9 s on 16 vCPUs (AMD EPYC).", "DD-RSH-CAM single point, with a search for lower states, in our DFT code, 2 runs (60 to 61 atoms): 327 to 804 s each on 8 vCPUs (AMD EPYC, Intel Xeon).", "DD-RSH-CAM relaxation, with a search for lower states, in our DFT code, 6 runs (60 to 61 atoms): 226 to 9,317 s each on 8 vCPUs (AMD EPYC, Intel Xeon).", "DD-RSH-CAM band edges of the host in our DFT code (3 atoms): 10 s on 16 vCPUs (AMD EPYC).", "HSE06 relaxation, with a search for lower states, in our DFT code, 2 runs (61 atoms): 32 to 70 s each on one H100.", "DD-RSH-CAM relaxation, with a search for lower states, in our DFT code, 2 runs (61 atoms): 58 to 109 s each on one H100.", "HSE06 single point of a reference in our DFT code (1 atoms): 6 s on 8 vCPUs (AMD EPYC).", "r²SCAN single point, with a search for lower states, in our DFT code, 4 runs (60 to 61 atoms): 41 to 307 s each on 8 vCPUs (AMD EPYC, AMD EPYC 9755, Intel Xeon).", "r²SCAN single point of a reference in our DFT code (1 atoms): 6 s on 8 vCPUs (Intel Xeon).", "G₀W₀ of the host in our DFT code (3 atoms): 9 s on 16 vCPUs (AMD EPYC).", "G₀W₀ of a doped supercell in our DFT code (61 atoms): 83 s on 16 vCPUs (Intel Xeon)."]}